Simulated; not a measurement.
{"formula": "NiPd3O6", "space_group": "Cmmm", "property": "relaxed structure and formation energy", "method": {"name": "r²SCAN+U (U = 2.4 eV on Ni)", "program": "dft", "known_error": "On oxides and halides with a U in our tests, it missed measured formation enthalpies by 0.03 eV per atom and volumes by 1% on average. Its competing phases and elements may have used any of our builds. Put on one zero, their energies agreed within 0.13 meV per atom in nine of ten, but about one magnetic run in fifty ended in another state."}, "notes": ["A learned potential took the relaxation's first steps, and DFT finished it. No distortion of lower symmetry was looked for, except any that an order of spins or orbitals brings, so the crystal may be unstable against one.", "The hull is built from a list of measured and predicted phases of these elements, in the same method. Most of those were relaxed by a learned potential and then loosely by DFT, which in a few left the potential's cell as it was.", "The energies of the metals with a U, and of O₂, F₂ and Cl₂, each have a shift that is fitted to measured formation enthalpies.", "A label such as Pd1 counts that element's sites, in the structure's order.", "The formation energy is relative to Ni's fitted energy, fcc Pd (ferromagnetic in r²SCAN, unlike the real metal; the moments lower that metal by about 10 meV per Pd atom) and O₂'s fitted energy.", "Its gap is called direct or indirect in the zone of the magnetic cell, which is twice as large as the crystal's primitive cell and folds its bands.", "In our tests on oxides of divalent Mn or Ni, the gap in r²SCAN with a U was mostly too narrow, by up to 1.8 eV.", "r²SCAN+U can choose the wrong magnetic order, or give one to a crystal that really has none."], "caution": "Some of these results are doubtful; see the notes after them.", "values": {"formation_energy_eV_per_atom": -0.748, "energy_above_hull_meV_per_atom": 0, "band_gap_eV": 0.29, "gap_is_direct": true, "least_direct_gap_eV": 0.29, "density_g_per_cm3": 7.21, "volume_Å3_per_atom": 10.91, "magnetic_order": "antiferromagnetic", "kind_of_order_is_decided_in_this_method": true, "net_moment_μB_per_formula_unit": 0.0, "dimensions_of_bonding": 3, "is_polar": false, "nearest_neighbours_Å": {"Pd–O": 1.94, "Ni–O": 2.12}, "neighbours": {"Ni": "8 O (4 at 2.12 and 4 at 2.43 Å) [distorted NiO₈ cube]", "Pd1": "4 O at 1.94 Å [PdO₄ square, angles 80 to 100°]", "Pd2": "6 O (4 at 1.99 and 2 at 2.05 Å) [PdO₆ octahedron, angles 78 to 102°]", "O1": "2 Pd at 2.05 Å and 2 Ni at 2.12 Å", "O2": "3 Pd (1 at 1.94 and 2 at 1.99 Å) and 1 Ni at 2.43 Å"}, "shortest_distances_of_other_pairs_Å": {"Ni–Ni": 3.1, "Pd–Pd": 3.1, "Ni–Pd": 3.42}, "lowest_mixture_of_other_formulas": [{"formula": "Pd2O3", "space_group": "Cmmm", "share_of_atoms": 0.5, "formation_energy_eV_per_atom": -0.599, "structure_is_from": "OQMD"}, {"formula": "NiPdO3", "space_group": "R-3", "share_of_atoms": 0.5, "formation_energy_eV_per_atom": -0.86, "structure_is_by_analogy": true}], "energy_above_that_mixture_meV_per_atom": -19}, "structure": {"cell": {"a": 7.149, "b": 9.861, "c": 3.096}, "sites": [["Ni", "2a", 0, 0, 0], ["Pd", "2b", 0.5, 0, 0], ["Pd", "4f", 0.25, 0.25, 0.5], ["O", "4j", 0, 0.1474, 0.5], ["O", "8p", 0.2079, 0.3735, 0]], "relaxed_in": "r²SCAN+U (U = 2.4 eV on Ni)", "before_relaxation": {"source": "a calculated one from the Alexandria database", "space_group": "Cmmm", "cell": {"a": 7.236, "b": 9.974, "c": 3.156}, "sites": [["Ni", "2a", 0, 0, 0], ["Pd", "2b", 0.5, 0, 0], ["Pd", "4f", 0.25, 0.25, 0.5], ["O", "4j", 0, 0.146, 0.5], ["O", "8p", 0.2094, 0.3742, 0]]}}, "notes_on_the_results": {"notes": ["Through its 8 O, Ni shares edges with 2 Ni and 10 Pd. Through its 4 O, Pd1 shares edges with 2 Ni, and corners with 8 Pd (Pd–O–Pd 121°). Through its 6 O, Pd2 shares edges with 4 Ni and 2 Pd, and corners with 6 Pd (Pd–O–Pd 121°).", "Another structure of this formula, one from our own calculations in space group Pbam, lies 5 meV per atom below the crystal, which counts as a tie, and has nearly the same volume.", "The relaxed crystal is itself among the listed phases, one built by analogy with a form of NiPt₃O₆.", "Occupations of the d shells' natural orbitals, out of 1 for each spin, with U = 2.4 eV on Ni: Ni, majority 1.00 × 2, 0.99 × 3 and minority 0.99 × 3, 0.16, 0.09.", "The electrons with a U may settle in several states, and this is the lowest that a search found in this cell."]}, "run_times": {"relaxation_and_ground_state": ["The learned potential PET-OMat, first guess at the structure, which DFT may not use (10 atoms): 10 s on 4 vCPUs (AMD EPYC).", "r²SCAN+U single point, 16 runs: from 8 s (10 atoms, 168 k-points, light settings) to 25 s (20 atoms, 90 k-points, spin-polarised, light settings) on 4 vCPUs (AMD EPYC), summing to 4.2 min.", "r²SCAN+U single point, 5 runs (spin-polarised): from 10 s (20 atoms, 80 k-points, light settings) to 20 s (40 atoms, 48 k-points, light settings) on 16 vCPUs (AMD EPYC), summing to 73 s.", "r²SCAN+U search for the lowest filling of the orbitals, 2 runs (spin-polarised, light settings): 12 s (20 atoms, 16 k-points) and 27 s (10 atoms, 45 k-points) on 4 vCPUs (AMD EPYC).", "r²SCAN+U relaxation (10 atoms, 168 k-points, spin-polarised, 6 steps): 14 s on 16 vCPUs (AMD EPYC).", "r²SCAN+U single point with band energies, 2 runs (20 atoms, 180 k-points, spin-polarised): 18 s (bands at 11 k-points) and 25 s (bands at 103 k-points) on 16 vCPUs (AMD EPYC).", "Together these used 55 vCPU-minutes."]}}